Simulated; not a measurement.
{"formula": "CdSe", "space_group": "P6_3mc", "property": "point defect", "of": {"defect": "interstitial Cd"}, "method": {"name": "HSE06 supercell at one k-point, with the atoms relaxed from where r²SCAN+rVV10 left them after a search in PBEsol, and corrected for its size, with r²SCAN+rVV10's changes of energy in a larger supercell of 96 atoms", "program": "VASP 6.6.1, with our DFT code for the band gap and the permittivities, and pydefect 0.10.1 for the correction", "known_error": "This sort of defect wasn't checked systematically, but donors' levels deeper than 0.1 eV were 0.3 eV from measured ones on average, and anion vacancies' 0.5 eV; those tests had no larger supercell and no relaxation in the hybrid."}, "notes": ["Charges from +2 to 0 were calculated, in a supercell of 48 atoms whose images lie 11.1 Å apart. There, at one mean-value k-point, away from Γ, VASP relaxed eight defect structures with PBEsol, and then, with r²SCAN+rVV10, the best at each charge that the defect held. A relaxation stops, often at its first step in the second functional, once it is predicted to gain under 4 meV more in the first or 8 meV in the second, and that gain is counted. One that runs out of steps may have up to 50 meV left. The size correction (after Kumagai and Oba) uses a static permittivity of 9.4 to 9.9 by axis.", "Each charge's spin was chosen in PBEsol, at a k-point that splits degenerate levels, so a higher one may be the true one. Only the nearest neighbours are listed, so longer bonds may be left out."], "caution": "Some of these results are doubtful; see the notes after them.", "structure": {"cell": {"a": 4.317, "c": 7.042}, "sites": [["Cd", "2b", "1/3", "2/3", 0], ["Se", "2b", "1/3", "2/3", 0.3757]], "relaxed_in": "r²SCAN+rVV10", "starting_structure": "a measured one from the Crystallography Open Database"}, "values": {"host_band_gap_eV": 1.58, "stable_charges": [2, 1, 0], "further_charges_may_be_stable": true, "transition_levels": [{"charges": "+2/+1", "above_valence_band_eV": 1.44, "below_conduction_band_eV": 0.14}, {"charges": "+1/0", "above_valence_band_eV": null, "below_conduction_band_eV": null}]}, "ground_state": {"method": "r²SCAN+rVV10", "program": "our DFT code", "energy_above_hull_meV_per_atom": 0, "magnetic_order": "none"}, "notes_on_the_results": {"notes": ["VASP then relaxed the perfect cell and three of the defect's structures in HSE06, on the same lattice but without dispersion forces. The perfect cell's atoms hardly moved. The valence-band top is the perfect cell's highest level, moved by r²SCAN's step from its k-point to the true top, and the gap of 1.6 eV is HSE06's by our DFT code.", "With r²SCAN+rVV10, VASP also relaxed the states that are stable or nearly so in a larger supercell, of 96 atoms whose images lie 14.1 Å apart, and corrected them likewise. That changed their energies by +0.07 eV at +2, −0.05 eV at +1 and −0.07 eV at 0. HSE06 wasn't run in that cell, and its energies at those charges are given the same changes. A still larger cell might move a level by up to as much again, either way.", "As the Fermi level rises through the gap, the defect's charge goes from +2 to +1, then 0. (+2/+1) lies 1.44 eV above the valence-band top and 0.14 eV below the conduction-band bottom. (+1/0) isn't settled: at a charge of 0, a further electron may well be held like the one before it, but this method can't show by how much. It isn't known whether the defect can turn negative.", "Counting from the valence-band top, the study from r²SCAN+rVV10's energies, in the same gap, has (+2/+1) at 1.33 eV; (+1/0) at 1.56 eV.", "At a charge of +2, it has 6 Se at 2.76 to 3.15 Å and 3 Cd at 3.08 Å. At a charge of +1, with one unpaired electron and 37% of the atoms' spin on one Cd, it has 6 Se at 2.83 to 3.37 Å and 6 Cd at 2.98 to 3.40 Å.", "The defect's own relaxation in HSE06 gained 0.01 eV at +2, 0.00 eV at +1 and 0.00 eV at 0.", "These further numbers aren't settled. By HSE06's own states, at +2, +1 and 0, (+1/0) lies 0.13 eV inside the conduction band.", "The remaining notes are on the crystal's structure and ground state.", "At its size, the gap in r²SCAN+rVV10 is typically 20 to 40% too narrow, by our tests, and can be under half the real one."]}, "run_times": {"this_property": ["Our DFT code, r²SCAN single point, 2 runs (4 atoms): 6 s (108 k-points) and 7 s (486 k-points) on 4 vCPUs (AMD EPYC).", "Our DFT code, r²SCAN single point with band energies, 3 runs (4 atoms): from 5 s (108 k-points, bands at 3 k-points) to 8 s (108 k-points, bands at 64 k-points) on 4 vCPUs (AMD EPYC), summing to 20 s.", "Our DFT code, HSE06 single point (4 atoms, 196 k-points): 13 s on 16 vCPUs (AMD EPYC).", "Our DFT code, r²SCAN DFPT Γ-point phonons, permittivity and Born charges with their ground state (4 atoms, 245 k-points, 700-point k-mesh for the density and further k-points of its own for the field's response): 83 s on 4 vCPUs (AMD EPYC).", "pydefect, finite-size charge corrections, 11 runs: 2 to 4 s each on 4 vCPUs (AMD EPYC), summing to 27 s.", "Its runs, timed or not, include those on the perfect crystal, and the semilocal search for the defect's structures."]}}